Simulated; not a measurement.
{"formula": "Pb3GeO5", "space_group": "P2_1", "property": "Bader charges", "method": {"name": "r²SCAN, with Bader's analysis of the density", "program": "our DFT code", "known_error": "In our tests on over 100 crystals, our DFT code's and VASP's mean charges of an element differed by 0.01 e in the median, and by about 0.3 e at most, in perchlorates, where our DFT code's match a calculation with all the electrons."}, "notes": ["Sites are numbered by element in the order of the structure's list, and are given only where an element's atoms differ by 0.05 e or more.", "A Bader charge is not an oxidation state: in a salt it's usually smaller, and in an alloy it also counts how the atoms share the space.", "Our own script averages the atoms' charges, and gives any maximum of the density on a bond between two like atoms of a non-metal or metalloid to those atoms.", "The values leave out spin–orbit coupling.", "The remaining notes are on the crystal's structure and ground state.", "The gap in r²SCAN is typically 20 to 30% too narrow, by our tests.", "With spin–orbit coupling a gap in r²SCAN is usually too narrow, so it needn't be nearer the real one than the gap without."], "caution": "The crystal's structure or ground state is in some doubt; see the notes after the results.", "structure": {"cell": {"a": 5.314, "b": 10.552, "c": 5.543, "beta": 93.17}, "sites": [["Pb", "2a", 0.0058, 0, 0.019], ["Pb", "2a", 0.0146, 0.7332, 0.4953], ["Pb", "2a", 0.476, 0.2487, 0.0526], ["Ge", "2a", 0.4758, 0.0082, 0.5536], ["O", "2a", 0.1248, 0.6936, 0.8933], ["O", "2a", 0.2, 0.5434, 0.4029], ["O", "2a", 0.3332, 0.0691, 0.8109], ["O", "2a", 0.3296, 0.0904, 0.3058], ["O", "2a", 0.4265, 0.8446, 0.5323]], "relaxed_in": "r²SCAN", "starting_structure": "a measured one from the Crystallography Open Database"}, "values": {"mean_charges_e": {"Pb": 1.33, "Ge": 2.42, "O": -1.28}, "charges_of_unlike_sites_e": {"O1": -1.23, "O2": -1.29, "O3": -1.3, "O4": -1.29, "O5": -1.31}, "mean_basin_volumes_Å3": {"Pb": 24.0, "Ge": 8.2, "O": 15.0}}, "ground_state": {"method": "r²SCAN", "program": "our DFT code", "energy_above_hull_meV_per_atom": 0, "magnetic_order": "none"}, "notes_on_the_results": {"notes": ["The remaining notes are on the crystal's structure and ground state.", "Learned potentials relaxed some other structures of this formula and put them higher, and DFT didn't calculate them, so one may still be lower."]}, "run_times": {"this_property": ["Our DFT code, r²SCAN single point with Bader charges (18 atoms, 128 k-points): 19 s on 16 vCPUs (AMD EPYC)."]}}